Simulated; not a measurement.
{"formula": "Er3BeCrS7", "space_group": "P6_3", "property": "refractive index and optical absorption", "method": {"name": "r²SCAN by independent particles, moved to HSE06's gap, without excitons, local fields, phonons or spin–orbit coupling", "program": "our DFT code", "known_error": "We have no test on magnets or with 4f electrons held in the core, and in our tests on 54 other crystals with direct gaps over 1.2 eV, it missed the refractive index measured below the gap by 3% on average."}, "notes": ["In a magnet one shift for all transitions is crude, and those within an ion's own shell, which colour many such crystals, are missing. The 4f electrons of Er are held in the core, so every transition from or to them is missing, and the real crystal can absorb light below these onsets.", "HSE06 can open a false gap in a magnetic chalcogenide, pnictide or intermetallic compound of V, Cr, Fe, Co or Ni that is really a metal, or make a real gap far too wide: in one of our tests three times the measured one.", "The onsets share the error of HSE06's gap. In our tests on 44 magnetic insulators of 3d metals, HSE06 missed the measured gap, mostly an edge of absorption, by 0.7 eV on average, and was usually too wide.", "Coordinates of k are in the reciprocal axes of the conventional cell.", "The remaining notes are on the crystal's structure and ground state.", "Er is calculated as trivalent, with its 4f electrons held in the core, so their moment and levels are left out. Its PAW file is pslibrary's, regenerated with an added f projector that was set by agreement with VASP.", "r²SCAN can choose the wrong magnetic order, or give one to a crystal that really has none."], "caution": "The crystal's structure or ground state is in some doubt; see the notes after the results.", "structure": {"cell": {"a": 9.484, "c": 5.999}, "sites": [["Er", "6c", 0.1549, 0.3958, 0], ["Be", "2b", "1/3", "2/3", 0.4129], ["Cr", "2a", 0, 0, 0.3344], ["S", "2b", "1/3", "2/3", 0.764], ["S", "6c", 0.099, 0.2291, 0.5907], ["S", "6c", 0.0999, 0.5791, 0.2767]], "relaxed_in": "r²SCAN", "starting_structure": "a calculated one from the Materials Project"}, "values": {"refractive_index_at_long_wavelengths": 2.63, "electronic_permittivity": 6.91, "refractive_index_at_589_nm": 2.94, "refractive_index_at_589_nm_by_polarisation": {"across c": 2.87, "along c": 3.06}, "birefringence_at_long_wavelengths": 0.064, "birefringence_at_589_nm": 0.193, "abbe_number": null, "onset_of_direct_absorption_at_1_per_μm_eV": 2.14, "onset_above_band_gap_eV": 0.03, "onset_of_direct_absorption_at_10_per_μm_eV": 3.16, "direct_absorption_at_589_nm_per_μm": 0, "efficiency_of_an_ideal_solar_cell_0.5_μm_thick_by_direct_absorption_percent": 19.2}, "ground_state": {"method": "r²SCAN", "program": "our DFT code", "energy_above_hull_meV_per_atom": 55, "magnetic_order_without_4f_moments": "antiferromagnetic"}, "notes_on_the_results": {"notes": ["Every transition is moved up by 0.65 eV, which makes the least direct gap 2.11 eV, as in HSE06. That is also its band gap.", "The transition across r²SCAN's least direct gap, at a point near k = (0, 0, 0.05), is weak: its Kane energy 2|p|²/m is 0.24 eV, as a mean over polarisations (0.00 across c and 0.71 along c). The first transition at that point whose mean Kane energy is 1 eV or more lies 1.27 eV higher.", "The polarisations' onsets lie close together: their spread, from where one reaches 1 per μm to where all do, is 0.06 eV.", "Up to 9 eV, the mean ε₂, smoothed, has a peak of 8.6 at 6.6 eV.", "The mean index rises by 0.1714 from 656 to 486 nm, for an Abbe number of 11.3, which doesn't count, since the crystal absorbs at or near those wavelengths.", "Sunlight (AM1.5G) offers 12.3 mA/cm² above the band gap of 2.11 eV, of which a film 500 nm thick on a mirror, with no reflection at its front, absorbs 11.5. With only the radiative loss of a perfect absorber with that gap, a film's efficiency would be 19.2%.", "The remaining notes are on the crystal's structure and ground state.", "Without a U, the gap in r²SCAN of a compound with moments on an open d shell can be several times too narrow."]}, "run_times": {"this_property": ["Our DFT code, HSE06 single point with band energies (24 atoms, 36 k-points, bands at 3 k-points, spin-polarised): 13 min on 16 vCPUs (AMD EPYC).", "Our DFT code, r²SCAN single point with independent-particle optics, 2 runs (24 atoms, 112 k-points, spin-polarised): 82 s (1 k-point for the optics, 74 empty bands) and 31 min (131 empty bands) on 16 vCPUs (AMD EPYC).", "Together these used 12 vCPU-hours."]}}